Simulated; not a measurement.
{"material": "amorphous SiO₂/largely crystalline HfO₂ with an oxide layer of 75% Sc and 25% In", "family": "dipole layers between amorphous silica and largely crystalline hafnia", "design": {"dopant": "Sc", "codopant": "In", "share": 25}, "added_cations_1e14_per_cm2": {"In": 1.81, "Sc": 5.44}, "method": "Learned potentials made this structure. NEP89 quenched the two films, and PET-MAD relaxed them, and then, with every mass set to 25 u, melted the middle of the stack at 5000 K, held it at 3200 K for 4.5 ps, cooled it to 1400 K in 9 ps and then to 100 K, and relaxed it. r²SCAN at 500 eV (PAW, Γ point, dipole correction) then relaxed it for up to 12 steps, towards 0.12 eV/Å. Atoms tagged 0 stayed where the potentials put them, and those tagged 2 moved as one body. The undoped stacks' and crystalline oxides' values were calculated beforehand in the DFT code, with the same PAW files. A threshold shift is the vacuum step of a blank, which is the same stack with a layer of HfO₂, less this stack's.", "check_against_measurements": "This method missed its check: for six elements, differences between mean shifts were 0.32 V off, where 0.25 was allowed and predicting no change gives 0.44. That supports a large change's direction, and not its size. The other quantities are unchecked. No measured shift was compared for In. Measured with Sc alone, in other stacks: −0.05 V for a whole film of its oxide, with fixed charge taken out (Adachi et al., ECS Transactions 11(4), 157, 2007).", "limits": "There is no silicon channel, gate metal or fixed charge, and the layer was put at the interface by hand. The potentials have no explicit long-range electrostatics. PET-MAD's energies favour large dipoles more than r²SCAN's do, so it probably exaggerates differences between layers. The slab's free faces can set its gap. The melt's height is fixed by an assumed volume for each oxide, which the added thickness mostly repeats.", "note": "This is one small glass. Its step scatters from glass to glass by 0.6 to 1.2 V, depending on the layer, so only the mean of many is a prediction. A state's shares are as the DFT code divides it among the atoms, and another division would give other shares.", "zero_of_the_shifts": "The blank only adds HfO₂ to HfO₂, which should shift nothing, yet its vacuum step lies 0.26 ± 0.05 V from that of the stack with no layer, for an unknown cause. So the zero of these shifts is unsure by about that much, and those from the blank were mostly more negative than the measured ones. This layer's mean shift is negative from the blank and positive from the stack with no layer, so the calculation doesn't show which way it moves a threshold.", "threshold_shift_of_all_cells_V": {"mean": -0.006, "standard_error": 0.071, "cells": 124, "mean_from_the_stack_with_no_layer": 0.261}, "r2SCAN": {"vacuum_step_hafnia_less_silica_eV": -1.192, "slab_gap_eV": 3.749, "highest_filled_state_shares": {"O": 0.95, "Si": 0.0, "Hf": 0.05, "Sc": 0.0, "In": 0.0}, "lowest_empty_state_shares": {"O": 0.51, "Si": 0.03, "Hf": 0.14, "Sc": 0.07, "In": 0.26}, "threshold_shift_V": -0.074, "largest_force_left_eV_per_angstrom": 0.075, "dopants": {"In": {"effective_coordination_number": 4.41, "oxygen_bond_angstrom": 2.106, "share_of_its_oxygens_on_Si": 0.7, "share_of_its_oxygens_on_Hf": 0.4}, "Sc": {"effective_coordination_number": 4.84, "oxygen_bond_angstrom": 2.088, "share_of_its_oxygens_on_Si": 0.59, "share_of_its_oxygens_on_Hf": 0.67}}, "Si_O_Si_bridges": 38, "oxygens_on_one_Si": 21, "O_O_bonds": 0}, "structure_from_the_learned_potentials": {"cell_angstrom": [10.5, 10.5, 29.0], "elements": "O O Si O O O O O O Si Si O Si Si Si O O O Si O O O Si O O O Si Si O O Si O O O Si O Si O O Si O O O O O Si O Si O Si Si O O Si Si Si O O O O O Si O O O O Si Si O O O O Hf O O Hf Hf O O Hf O O O Hf O O O O O O O O O Hf O O O Hf Hf O O Hf O Hf O O Hf O Hf O Hf O O O Hf O Hf Hf O O O O O Hf Hf O Hf Hf Hf Hf O O O O O O Hf O O O O Hf O O Sc O O In O Sc O Sc O O O Sc O Sc O O O Sc In O", "tags": "01111011100000101111101111100001011011100010001001100011011011101101010121122121111122211211222211222111122221212111122222112112111111221122222211111111111111111111", "positions_angstrom": [[4.499, 5.243, 8.148], [1.574, 2.345, 10.042], [4.562, 8.367, 10.666], [9.261, 6.278, 13.023], [3.021, 0.87, 14.704], [5.368, 9.921, 7.978], [3.597, 8.207, 12.01], [6.098, 2.659, 12.29], [10.001, 1.919, 11.723], [0.792, 3.009, 8.799], [7.914, 2.068, 6.524], [8.447, 5.785, 8.658], [2.76, 0.124, 5.784], [0.438, 2.083, 6.014], [9.185, 4.84, 9.845], [2.792, 8.955, 5.371], [1.406, 5.695, 15.256], [6.81, 5.106, 13.433], [1.614, 7.252, 15.523], [6.055, 8.883, 10.947], [1.933, 1.109, 12.404], [0.823, 3.657, 5.629], [10.293, 9.15, 11.255], [4.647, 0.466, 12.211], [8.843, 3.739, 13.57], [6.057, 1.131, 9.997], [3.052, 6.939, 12.958], [3.788, 9.513, 8.172], [1.086, 4.467, 8.08], [6.609, 2.054, 5.519], [2.963, 7.455, 6.201], [2.418, 6.217, 9.611], [4.731, 3.863, 5.894], [4.335, 6.072, 13.405], [3.95, 5.631, 9.606], [4.02, 1.155, 5.366], [1.265, 6.441, 10.706], [0.716, 7.943, 10.735], [7.258, 0.277, 12.252], [8.201, 5.135, 7.201], [9.337, 1.757, 5.771], [6.716, 5.608, 6.632], [0.539, 10.401, 10.536], [8.079, 3.522, 7.228], [2.84, 0.066, 7.403], [6.01, 0.874, 8.394], [4.84, 6.908, 10.089], [5.057, 2.26, 6.052], [9.622, 5.495, 6.43], [0.882, 1.353, 11.159], [5.952, 1.203, 11.632], [3.342, 8.028, 7.678], [1.396, 0.926, 5.324], [5.08, 5.308, 6.619], [2.202, 1.984, 13.79], [8.312, 5.026, 12.694], [7.493, 1.018, 7.715], [8.458, 9.454, 15.397], [10.196, 9.241, 12.876], [1.676, 6.366, 6.218], [4.107, 4.411, 10.603], [7.089, 6.581, 16.803], [9.751, 3.393, 9.339], [4.261, 6.503, 5.821], [3.679, 9.396, 9.787], [8.157, 4.731, 11.104], [0.707, 5.04, 6.568], [7.409, 9.194, 11.741], [0.707, 1.94, 7.596], [10.499, 5.527, 10.456], [5.08, 1.998, 7.665], [8.714, 9.01, 10.801], [9.116, 4.738, 22.137], [5.757, 7.585, 16.358], [9.423, 2.195, 19.111], [3.865, 2.151, 23.243], [7.365, 2.152, 23.245], [5.583, 2.85, 16.1], [5.614, 6.1, 23.618], [1.9, 8.858, 18.27], [2.087, 10.133, 20.029], [0.016, 7.73, 18.379], [5.648, 0.148, 19.734], [3.983, 6.334, 19.579], [0.361, 8.874, 21.861], [9.117, 3.296, 23.667], [3.864, 8.874, 21.858], [4.225, 2.506, 18.349], [3.789, 5.137, 17.879], [3.868, 6.152, 21.659], [7.07, 2.862, 18.646], [8.013, 6.749, 15.431], [7.359, 8.873, 21.86], [9.109, 9.986, 22.144], [7.362, 6.154, 21.659], [9.11, 0.852, 23.617], [2.191, 7.417, 19.632], [0.485, 6.161, 19.525], [5.612, 9.99, 22.147], [7.369, 3.624, 21.851], [2.114, 3.293, 23.661], [0.327, 0.861, 19.561], [9.136, 10.294, 20.081], [7.224, 3.616, 15.049], [9.321, 5.044, 19.991], [0.365, 6.154, 21.658], [5.617, 4.74, 22.136], [5.613, 0.855, 23.624], [0.361, 7.397, 23.247], [7.384, 5.41, 18.0], [3.863, 7.398, 23.247], [3.461, 10.361, 17.855], [9.109, 8.542, 23.672], [5.376, 4.866, 19.898], [9.253, 7.934, 14.188], [0.411, 10.252, 17.88], [8.834, 3.994, 18.365], [0.363, 2.151, 23.241], [2.112, 6.098, 23.614], [3.867, 3.622, 21.849], [2.113, 0.851, 23.614], [0.361, 0.903, 21.658], [3.067, 3.296, 13.574], [7.565, 1.042, 19.496], [7.359, 7.398, 23.248], [7.626, 7.873, 17.782], [2.376, 3.703, 18.309], [2.112, 9.985, 22.142], [5.919, 9.14, 17.763], [5.615, 4.132, 17.868], [5.536, 0.016, 16.255], [7.636, 10.36, 17.944], [1.955, 2.139, 19.516], [4.873, 7.966, 18.994], [3.87, 0.903, 21.66], [2.112, 8.541, 23.67], [3.709, 0.918, 19.536], [6.176, 5.226, 16.044], [7.36, 0.904, 21.661], [0.365, 3.623, 21.847], [5.61, 8.545, 23.676], [2.116, 4.737, 22.136], [9.113, 6.1, 23.616], [5.615, 3.298, 23.662], [5.98, 7.035, 14.376], [7.621, 1.655, 14.626], [0.665, 2.302, 14.349], [4.631, 4.092, 12.508], [0.189, 8.044, 15.61], [6.797, 10.287, 14.703], [5.22, 8.94, 14.121], [9.227, 9.048, 17.318], [2.147, 4.945, 20.006], [8.908, 3.756, 16.269], [2.175, 2.864, 16.552], [3.67, 9.851, 13.442], [1.95, 6.099, 12.159], [4.093, 1.461, 16.398], [2.516, 7.746, 16.753], [7.454, 8.322, 13.118], [2.419, 7.85, 14.155], [9.338, 1.808, 13.496], [0.523, 3.942, 15.72], [0.443, 4.616, 17.976]]}, "structure_after_r2SCAN": {"cell_angstrom": [10.5, 10.5, 29.0], "elements": "O O Si O O O O O O Si Si O Si Si Si O O O Si O O O Si O O O Si Si O O Si O O O Si O Si O O Si O O O O O Si O Si O Si Si O O Si Si Si O O O O O Si O O O O Si Si O O O O Hf O O Hf Hf O O Hf O O O Hf O O O O O O O O O Hf O O O Hf Hf O O Hf O Hf O O Hf O Hf O Hf O O O Hf O Hf Hf O O O O O Hf Hf O Hf Hf Hf Hf O O O O O O Hf O O O O Hf O O Sc O O In O Sc O Sc O O O Sc O Sc O O O Sc In O", "tags": "01111011100000101111101111100001011011100010001001100011011011101101010121122121111122211211222211222111122221212111122222112112111111221122222211111111111111111111", "positions_angstrom": [[4.499, 5.243, 8.148], [1.633, 2.44, 10.045], [4.645, 8.482, 10.649], [9.308, 6.552, 12.916], [3.238, 1.115, 14.738], [5.368, 9.921, 7.978], [3.721, 8.361, 12.012], [6.197, 2.824, 12.204], [10.121, 2.037, 11.799], [0.792, 3.009, 8.799], [7.914, 2.068, 6.524], [8.447, 5.785, 8.658], [2.76, 0.124, 5.784], [0.438, 2.083, 6.014], [9.237, 4.888, 9.849], [2.792, 8.955, 5.371], [1.547, 6.028, 15.265], [6.908, 5.291, 13.448], [1.763, 7.584, 15.531], [6.145, 8.98, 10.943], [2.063, 1.315, 12.47], [0.823, 3.657, 5.629], [10.398, 9.27, 11.215], [4.703, 0.638, 12.19], [9.036, 4.05, 13.613], [6.092, 1.18, 9.978], [3.126, 7.137, 12.962], [3.788, 9.513, 8.172], [1.086, 4.467, 8.08], [6.609, 2.054, 5.519], [2.963, 7.455, 6.201], [2.462, 6.274, 9.609], [4.731, 3.863, 5.894], [4.417, 6.303, 13.462], [4.006, 5.73, 9.602], [4.02, 1.155, 5.366], [1.302, 6.544, 10.684], [0.715, 8.034, 10.59], [7.286, 0.436, 12.249], [8.201, 5.135, 7.201], [9.337, 1.757, 5.771], [6.716, 5.608, 6.632], [0.689, 10.534, 10.577], [8.079, 3.522, 7.228], [2.84, 0.066, 7.403], [6.01, 0.874, 8.394], [4.893, 7.043, 10.01], [5.057, 2.26, 6.052], [9.622, 5.495, 6.43], [1.002, 1.481, 11.219], [6.004, 1.363, 11.6], [3.342, 8.028, 7.678], [1.396, 0.926, 5.324], [5.08, 5.308, 6.619], [2.406, 2.217, 13.824], [8.411, 5.25, 12.681], [7.493, 1.018, 7.715], [8.624, 9.728, 15.336], [10.407, 9.32, 12.834], [1.676, 6.366, 6.218], [4.212, 4.594, 10.682], [7.365, 6.869, 16.807], [9.764, 3.416, 9.365], [4.261, 6.503, 5.821], [3.697, 9.469, 9.787], [8.22, 4.842, 11.124], [0.707, 5.04, 6.568], [7.479, 9.369, 11.74], [0.707, 1.94, 7.596], [10.568, 5.568, 10.454], [5.08, 1.998, 7.665], [8.798, 9.221, 10.816], [9.462, 5.115, 22.18], [6.041, 7.885, 16.391], [9.754, 2.527, 19.132], [4.211, 2.528, 23.286], [7.711, 2.529, 23.288], [5.853, 3.133, 16.174], [5.96, 6.477, 23.661], [2.214, 9.211, 18.286], [2.415, 10.468, 20.066], [0.33, 8.076, 18.412], [5.98, 0.497, 19.75], [4.31, 6.698, 19.619], [0.707, 9.252, 21.904], [9.464, 3.673, 23.71], [4.21, 9.251, 21.901], [4.529, 2.848, 18.409], [4.1, 5.484, 17.941], [4.215, 6.529, 21.702], [7.389, 3.195, 18.719], [8.236, 6.948, 15.404], [7.705, 9.25, 21.903], [9.455, 10.364, 22.188], [7.709, 6.531, 21.702], [9.456, 1.229, 23.66], [2.52, 7.76, 19.627], [0.802, 6.513, 19.563], [5.958, 10.367, 22.19], [7.715, 4.001, 21.894], [2.46, 3.67, 23.704], [0.649, 1.194, 19.597], [9.474, 10.645, 20.133], [7.467, 3.909, 15.139], [9.648, 5.388, 20.032], [0.711, 6.532, 21.701], [5.963, 5.117, 22.179], [5.959, 1.232, 23.667], [0.708, 7.774, 23.29], [7.695, 5.741, 18.029], [4.209, 7.775, 23.29], [3.727, 10.743, 17.87], [9.455, 8.919, 23.715], [5.709, 5.234, 19.939], [9.39, 8.156, 14.166], [0.72, 10.588, 17.908], [9.139, 4.328, 18.421], [0.709, 2.528, 23.284], [2.458, 6.475, 23.657], [4.213, 3.999, 21.892], [2.459, 1.228, 23.657], [0.707, 1.28, 21.701], [3.271, 3.525, 13.605], [7.903, 1.362, 19.523], [7.705, 7.775, 23.292], [7.962, 8.18, 17.728], [2.692, 4.044, 18.376], [2.458, 10.362, 22.185], [6.279, 9.468, 17.758], [5.908, 4.448, 17.952], [5.816, 0.302, 16.273], [7.994, 10.676, 17.97], [2.275, 2.477, 19.565], [5.184, 8.328, 18.997], [4.217, 1.28, 21.703], [2.459, 8.918, 23.713], [4.032, 1.251, 19.571], [6.409, 5.508, 16.123], [7.706, 1.281, 21.704], [0.711, 4.0, 21.89], [5.956, 8.922, 23.719], [2.463, 5.114, 22.179], [9.459, 6.477, 23.659], [5.962, 3.675, 23.705], [6.08, 7.31, 14.416], [7.801, 1.952, 14.616], [0.893, 2.574, 14.429], [4.85, 4.329, 12.557], [0.328, 8.359, 15.626], [6.973, 10.561, 14.636], [5.329, 9.175, 14.166], [9.554, 9.359, 17.273], [2.47, 5.304, 20.049], [9.19, 4.023, 16.325], [2.477, 3.188, 16.614], [3.764, 10.041, 13.458], [1.993, 6.331, 12.168], [4.342, 1.763, 16.426], [2.709, 8.119, 16.708], [7.562, 8.549, 13.149], [2.52, 8.126, 14.124], [9.556, 2.133, 13.598], [0.816, 4.224, 15.791], [0.757, 4.958, 18.018]]}, "run_times": ["melt and quench of 2 cells with the learned potential PET-MAD, 64 runs (164 atoms): 2,433 to 5,319 s each on 4 vCPUs (AMD EPYC, Intel Xeon).", "r²SCAN relaxation, 126 runs (164 atoms): 102 to 1,076 s each on 16 vCPUs (AMD EPYC, Intel Xeon).", "HSE06 single point, 4 runs (164 atoms): 652 to 1,494 s each on 16 vCPUs (AMD EPYC, Intel Xeon)."]}